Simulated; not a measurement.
{"formula": "BaSr3Si2", "space_group": "Pmc2_1", "property": "large polarons", "method": {"name": "r²SCAN, by Fröhlich's model and Feynman's solution of it, from the band masses, the Born charges and the vibrations at Γ", "program": "dft", "known_error": "In our tests on six simple semiconductors and halides, the electrons' coupling lay within 20% of the value that follows from measurements in five (listed by Devreese, arXiv:cond-mat/0004497) and was half of it in CuCl (whose measured phonon we took from memory), and holes, edges of d or f bands and compounds of Pb, Bi or Po weren't tested."}, "notes": ["Masses are in electron masses, at the polar phonons' energy from each band edge, and α is the Fröhlich coupling. The model leaves out short-range forces, which can trap a carrier whatever its α."], "caution": "Some of these results are doubtful; see the notes after them.", "structure": {"cell": {"a": 5.198, "b": 9.618, "c": 8.353}, "sites": [["Ba", "2a", 0, 0.0756, 0], ["Sr", "2a", 0, 0.3314, 0.3726], ["Sr", "2b", 0.5, 0.174, 0.6678], ["Sr", "2b", 0.5, 0.4254, 0.0439], ["Si", "2a", 0, 0.3547, 0.7589], ["Si", "2b", 0.5, 0.1516, 0.2786]], "relaxed_in": "r²SCAN", "starting_structure": "a calculated one from the Alexandria database"}, "values": {"electron_frohlich_coupling": 0.457, "electron_polaron_binding_meV": 11, "electron_polaron_mass_m_e": 0.21, "hole_frohlich_coupling": 0.597, "hole_polaron_binding_meV": 14, "hole_polaron_mass_m_e": 0.3, "mean_longitudinal_polar_phonon_meV": 23}, "ground_state": {"method": "r²SCAN", "program": "dft", "energy_above_hull_meV_per_atom": 4, "magnetic_order": "none"}, "notes_on_the_results": {"notes": ["ε∞ is 13.62 and ε₀ is 29.3, and 1/ε∞ − 1/ε₀, as a mean over directions, is 0.0391. The longitudinal polar modes that screen most lie between 12 and 30 meV.", "Electrons, at Γ: the conductivity mass is 0.19, and α uses ⟨√m⟩² = 0.23. Summed over the polar modes, α is 0.46, and with a mean phonon of 24 meV the length √(ħ/2mω) is 26.5 Å. The polaron is bound by 10.8 meV, and its mass is 0.21. With the band's anisotropy, the coupling is taken to add to the polaron's mass as α = 0.58 would in a round band. By direction and band, the masses run from about 0.089 to 0.51 or more, so one mass stands for them only roughly.", "Holes, at Γ: the conductivity mass is 0.25, and α uses ⟨√m⟩² = 0.40. Summed over the polar modes, α is 0.60, and with a mean phonon of 24 meV the length √(ħ/2mω) is 20.2 Å. The polaron is bound by 14.2 meV, and its mass is 0.30. With the band's anisotropy, the coupling is taken to add to the polaron's mass as α = 0.97 would in a round band. By direction and band, the masses run from about 0.089 to 1.4 or more, so one mass stands for them only roughly.", "With so narrow a calculated gap, ε∞ and a light band's mass can be far off, and the polarons' values with them.", "The remaining notes are on the crystal's structure and ground state.", "In r²SCAN, a gap as narrow as this crystal's is often half the real one, or less."]}, "run_times": {"this_property": ["r²SCAN DFPT Γ-point phonons, permittivity and Born charges with their ground state (12 atoms, 90 k-points, further k-points of its own for the field's response): 2.2 min on 16 vCPUs (AMD EPYC).", "r²SCAN single point with band energies (12 atoms, 60 k-points, bands at 56 k-points): 14 s on 16 vCPUs (AMD EPYC).", "Together these used 38 vCPU-minutes."]}}